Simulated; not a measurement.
{"formula": "Cu6GaSn", "space_group": "Pmm2", "property": "orbital make-up of the electronic states", "method": {"name": "r²SCAN, with Löwdin's projections of the states", "program": "our DFT code", "known_error": "In our tests on 61 crystals, our DFT code and VASP agreed within 0.05 eV on a centre and 1 point on a share nine times in ten, but another choice of orbitals often changes a share by 10 to 60% of itself, and typically moves a centre by 0.1 eV, or by 0.3 for an early metal's d and 0.7 for a metal's p."}, "notes": ["Our DFT code projects the states on free atoms' orbitals, made orthogonal by Löwdin's method, and our own script averages over energy, so counts and shares are approximate.", "A shell's centre is the mean energy of the middle 80% of its filled states, over all its element's atoms, and its marks are the means around their 10% and 90% points. Its count includes its share of the bonds, so a formally empty shell has one too.", "Energies are from the Fermi level, and states are counted down to −12 eV, or −17 for Ga 4s, Ga 4p, Sn 5s and Sn 5p. A shell may have gaps between its marks, so its centre is a mean and needn't be a level. Weight in a distant band can pull a mark far out, and the centre too.", "Densities of states are of both spins, and are converged to about 5%, except beside narrow peaks and in dips. Those at the Fermi level are averaged over about 0.1 eV, so beside a steep edge they take in its tail.", "The rest of the states lies in shells that aren't named, such as most elements' outer s, or in no orbital, as between the atoms. Most metals' empty p shells aren't projected on, so their neighbours' counts and shares take in part of that weight.", "These states are calculated without spin–orbit coupling, which would split Sn 5p.", "The remaining notes are on the crystal's structure and ground state.", "r²SCAN puts grey tin, the reference for Sn, about 0.1 eV per atom too far below white tin, the metal (against the real difference in Mehl et al., arXiv:2010.07168). So a metal's formation energy can be about 0.1 eV too high for each Sn atom, as our fit to measured intermetallics also finds, with a wide scatter. That changes its energy above the hull only where elemental Sn is a competing phase."], "structure": {"cell": {"a": 4.242, "b": 5.394, "c": 4.577}, "sites": [["Cu", "1a", 0, 0, 0], ["Cu", "1d", 0.5, 0.5, 0.3617], ["Cu", "2g", 0, 0.2641, 0.5349], ["Cu", "2h", 0.5, 0.2641, 0.8619], ["Ga", "1b", 0, 0.5, 1.0286], ["Sn", "1c", 0.5, 0, 0.3663]], "relaxed_in": "r²SCAN", "starting_structure": "a guess, made by putting other elements into a known structure and scaling its cell"}, "values": {"filled_shells": {"Cu 3d": {"electrons_per_atom": 9.8, "centre_eV": -3.34, "lower_mark_eV": -4.6, "upper_mark_eV": -2.2}, "Ga 4s": {"electrons_per_atom": 1.4, "centre_eV": -7.1, "lower_mark_eV": -9.6, "upper_mark_eV": -1.4}, "Ga 4p": {"electrons_per_atom": 2.9, "centre_eV": -3.83, "lower_mark_eV": -7.3, "upper_mark_eV": -0.6}, "Sn 5s": {"electrons_per_atom": 1.5, "centre_eV": -8.24, "lower_mark_eV": -10.7, "upper_mark_eV": -1.7}, "Sn 5p": {"electrons_per_atom": 3.4, "centre_eV": -4.15, "lower_mark_eV": -7.2, "upper_mark_eV": -0.7}}, "states_at_the_fermi_level_per_eV_per_atom": 0.28, "mean_states_per_eV_per_atom_in_ranges_from_the_fermi_level": {"−1.5 to 0 eV": 0.35, "−0.3 to 0 eV": 0.32, "0 to 0.3 eV": 0.26, "0 to 1.5 eV": 0.21}, "shares_at_the_fermi_level_percent": {"Cu 3d": 27, "Ga 4p": 19, "Sn 5p": 19, "Ga 4s": 4, "Sn 5s": 4, "the rest": 27}, "states_at_the_fermi_level_per_eV_per_atom_of_its_element": {"Cu 3d": 0.1, "Ga 4s": 0.084, "Ga 4p": 0.44, "Sn 5s": 0.082, "Sn 5p": 0.43}}, "ground_state": {"method": "r²SCAN", "program": "our DFT code", "energy_above_hull_meV_per_atom": 32, "magnetic_order": "none"}, "notes_on_the_results": {"notes": ["Within 1.5 eV of the Fermi level the density of states, per eV and atom and averaged over about 0.1 eV, is highest (0.46) at the lower end of that range. Within 1.5 eV of the Fermi level it is lowest (0.15) at the upper end of that range."]}, "run_times": {"this_property": ["Our DFT code, r²SCAN single point with density of states (8 atoms, 504 k-points, 2,688-point k-mesh for the density of states): 32 s on 16 vCPUs (AMD EPYC)."]}}